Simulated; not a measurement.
{"formula": "La5Au2N2", "space_group": "Ima2", "property": "Bader charges", "method": {"name": "r²SCAN+rVV10, with Bader's analysis of the density", "program": "our DFT code", "known_error": "In our tests on over 100 crystals, our DFT code's and VASP's mean charges of an element differed by 0.01 e in the median, and by about 0.3 e at most, in perchlorates, where our DFT code's match a calculation with all the electrons."}, "notes": ["Sites are numbered by element in the order of the structure's list, and are given only where an element's atoms differ by 0.05 e or more.", "A Bader charge is not an oxidation state: in a salt it's usually smaller, and in an alloy it also counts how the atoms share the space.", "Our own script averages the atoms' charges, and gives any maximum of the density on a bond between two like atoms of a non-metal or metalloid to those atoms.", "Electrons between the atoms, as in an electride, count as an atom's unless the density has a maximum there.", "The values leave out spin–orbit coupling."], "structure": {"cell": {"a": 18.721, "b": 7.268, "c": 7.028}, "sites": [["La", "4b", 0.25, 0.1289, 0], ["La", "8c", 0.0153, 0.2431, 0.1407], ["La", "8c", 0.1416, 0.5639, 0.9205], ["Au", "8c", 0.1046, 0.5221, 0.3827], ["N", "4a", 0, 0, 0.3992], ["N", "4b", 0.25, 0.0754, 0.3445]], "relaxed_in": "r²SCAN+rVV10", "starting_structure": "a calculated one from the Alexandria database"}, "values": {"mean_charges_e": {"La": 1.5, "Au": -1.96, "N": -1.8}, "charges_of_unlike_sites_e": {"La1": 1.62, "La2": 1.45, "La3": 1.5}, "mean_basin_volumes_Å3": {"La": 24.7, "Au": 40.4, "N": 17.5}}, "ground_state": {"method": "r²SCAN+rVV10", "program": "our DFT code", "energy_above_hull_meV_per_atom": 62, "magnetic_order": "none"}, "run_times": {"this_property": ["Our DFT code, r²SCAN+rVV10 single point with Bader charges (18 atoms, 200 k-points): 48 s on 16 vCPUs (AMD EPYC)."]}}